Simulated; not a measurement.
{"formula": "Ti6Sn2O", "space_group": "I4/mmm", "property": "magnetic ground state among collinear orders", "method": {"name": "r²SCAN", "program": "dft", "known_error": "On metals with no moment on V to Ni or in an f shell in our tests, it told rightly whether a magnet has a net moment or is an antiferromagnet in 4 of 7, gave moments to 7 of 18 that have no magnetic order, and made weak magnets' moments several times too large. Its competing phases and elements may have used any of our builds. Put on one zero, their energies agreed within 0.13 meV per atom in nine of ten, but about one magnetic run in fifty ended in another state."}, "notes": ["The moments are spins alone, and a site's is that within a sphere whose radius is about 0.4 of its atom's shortest bond.", "A label such as Ti2 counts that element's sites, in the structure's order.", "The values with spin–orbit coupling rest on a further run, with no atom moved and the spins started along c. All the others leave it out.", "r²SCAN can give a metal moments that are too large, or that the real one lacks, and can choose the wrong order."], "caution": "Some of these results are doubtful; see the notes after them.", "values": {"magnetic_order": "antiferromagnetic", "kind_of_order_is_decided_in_this_method": true, "net_moment_μB_per_formula_unit": 0.0, "site_moments_μB": {"Ti2": [0.49, -0.49], "Ti1": [0.5, -0.5], "O": [0.03, -0.03]}, "with_spin_orbit": {"sizes_of_spin_moments_μB": {"Ti": 0.49}}, "without_it_on_the_same_k_points": {"sizes_of_spin_moments_μB": {"Ti": 0.49}}, "list_of_orders": [{"order": "the ground state's order (spins opposed in 2/3 of the Ti–Ti pairs at 2.86 Å, none at 3.03 Å and none at 4.28 Å)", "energy_meV_per_magnetic_atom": -12.3}, {"order": "spins opposed in none of the Ti–Ti pairs at 2.86 Å, half at 3.03 Å and all at 4.28 Å (0.3 μB on Ti)", "energy_meV_per_magnetic_atom": -2.1}, {"order": "spins opposed in half of the Ti–Ti pairs at 2.86 Å, none at 3.03 Å and none at 4.28 Å (0.3 μB on Ti)", "energy_meV_per_magnetic_atom": -1.0}, {"order": "parallel spins (0.2 μB on only 5/6 of the Ti)", "energy_meV_per_magnetic_atom": -0.4}, {"order": "parallel spins (0.2 μB on Ti)", "energy_meV_per_magnetic_atom": 0}]}, "structure": {"cell": {"a": 5.788, "c": 8.705}, "sites": [["Ti", "4e", 0, 0, 0.2465], ["Ti", "8h", 0.2619, 0.2619, 0], ["Sn", "4d", 0, 0.5, 0.25], ["O", "2a", 0, 0, 0]], "relaxed_in": "r²SCAN", "starting_structure": "a calculated one from the Alexandria database"}, "ground_state": {"method": "r²SCAN", "program": "dft", "energy_above_hull_meV_per_atom": 63}, "notes_on_the_results": {"notes": ["By their coarse meshes of k-points, the list's energies can be several meV off.", "In a separate calculation of its elastic constants at 0 K, a strain lowered the structure's energy, so it came out mechanically unstable. These values are for it undistorted.", "The crystal's relaxation began in space group Fm-3m with 9 atoms in the primitive cell, and didn't keep that symmetry.", "The crystal lies 63 meV per atom above another structure of this formula, one built by analogy with a form of Ti₆Pb₂O, in space group P-3m1.", "Spins are parallel out to 2.76 Å, and opposed in all of the Ti1–Ti2 pairs at 2.94 Å and in none of the Ti2–Ti2 pairs at 3.03 Å. The pairs that O bridges at over 140° are Ti–O–Ti at 4.29 Å (180°), all parallel.", "This is the lowest state found from ten collinear starts. The list's distances and energies, per Ti, are from rougher runs with fewer k-points, on the structure relaxed from parallel spins. With the two compared states relaxed and with the full k-points, this state lies 23 meV per Ti below parallel spins. The list leaves out further states, from −0.4 up."]}}